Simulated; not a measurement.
{"formula": "Rb2PaBr2Cl4", "space_group": "I4/mmm", "property": "band gap", "method": {"name": "HSE06, without phonons or spin–orbit coupling", "program": "dft", "known_error": "We have no test on such magnets, and in our tests on four magnetic dioxides of actinides HSE06 missed the measured gap by 0.3 eV on average."}, "notes": ["Spin–orbit coupling, which is left out, splits a partly filled f shell, and may change this gap markedly.", "Coordinates of k are in the reciprocal axes of the conventional cell.", "The remaining notes are on the crystal's structure and ground state.", "Few compounds of Pa have been made, so a missing competing phase is likelier than usual.", "A partly filled 5f shell has several states in r²SCAN, and a calculation can end in one that is up to 0.1 eV per atom above the lowest, with another gap and another ranking of the magnetic orders.", "r²SCAN puts the filled 5f levels of protactinium too high and the empty ones too low, so the real gap may be much wider than r²SCAN's, as it was by 1.5 to 2 eV in our tests of three dioxides.", "r²SCAN+rVV10 can choose the wrong magnetic order, or give one to a crystal that really has none."], "caution": "The crystal's structure or ground state is in some doubt; see the notes after the results.", "structure": {"cell": {"a": 7.378, "c": 10.771}, "sites": [["Rb", "4d", 0, 0.5, 0.25], ["Pa", "2a", 0, 0, 0], ["Br", "4e", 0, 0, 0.2602], ["Cl", "8h", 0.2516, 0.2516, 0]], "relaxed_in": "r²SCAN+rVV10", "starting_structure": "a calculated one from the Alexandria database"}, "values": {"band_gap_eV": 3.34, "gap_type": "direct", "valence_top_at": "zone-boundary point k = (0.5, 0, 0.5)", "conduction_bottom_at": "zone-boundary point k = (0.5, 0, 0.5)", "least_direct_gap_eV": 3.34, "band_gap_with_spin_orbit_eV": null}, "ground_state": {"method": "r²SCAN+rVV10", "program": "dft", "energy_above_hull_meV_per_atom": 10, "band_gap_eV": 1.27, "band_gap_with_spin_orbit_eV": 1.09, "magnetic_order": "ferromagnetic", "kind_of_order_is_decided_in_this_method": false}, "notes_on_the_results": {"notes": ["Both edges belong to the majority spin.", "The valence bands are as high at the zone-boundary point k = (0.5, 0.5, 0.5), to within 0.01 eV.", "HSE06 with spin–orbit coupling isn't set up here for magnets. The change that the coupling makes in r²SCAN+rVV10 would leave a gap of 3.16 eV, but what it does to this partly filled shell there needn't hold in HSE06.", "The remaining notes are on the crystal's structure and ground state.", "The ground state's moments on protactinium are the spins alone, without the orbital moments that spin–orbit coupling brings. The real moments on protactinium, and their order, may be quite different, or they may vanish.", "The magnetic order is undecided, since the lowest states are too close to rank with confidence. The spins lie 7.4 Å or more apart and hardly couple, so they would be paramagnetic at all but the lowest temperatures.", "The gap depends on the order: in r²SCAN+rVV10 and on the same k-points, another state, with opposed spins and no net moment, has a gap that is 0.08 eV wider."]}, "run_times": {"this_property": ["HSE06 single point with band energies, 2 runs (9 atoms, 3×3×3 k-mesh, bands at 5 k-points, spin-polarised): 1.9 to 2.1 min each on 16 vCPUs (Intel Xeon).", "PBEsol+U single point, 2 runs (9 atoms, 2×2×2 k-mesh, spin-polarised): 8 s each on 4 vCPUs (Intel Xeon).", "PBEsol+U search for the lowest filling of the orbitals (9 atoms, 2×2×2 k-mesh, spin-polarised, light settings): 6 s on 4 vCPUs (Intel Xeon).", "Together these used 64 vCPU-minutes."]}}